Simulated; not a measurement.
{"formula": "Mn6CN", "space_group": "R-3", "property": "orbital make-up of the electronic states", "method": {"name": "r²SCAN, with Löwdin's projections of the states", "program": "our DFT code", "known_error": "In our tests on 61 crystals, our DFT code and VASP agreed within 0.05 eV on a centre and 1 point on a share nine times in ten, but another choice of orbitals often changes a share by 10 to 60% of itself, and typically moves a centre by 0.1 eV, or by 0.3 for an early metal's d and 0.7 for a metal's p."}, "notes": ["Our DFT code projects the states on free atoms' orbitals, made orthogonal by Löwdin's method, and our own script averages over energy, so counts and shares are approximate.", "A shell's centre is the mean energy of the middle 80% of its filled states, over all its element's atoms, and its marks are the means around their 10% and 90% points. Its count includes its share of the bonds, so a formally empty shell has one too.", "What a shell has below the lowest energy that is counted, as in the 2s bands of N, O and F, is left out, so its count can be short.", "Energies are from the Fermi level, and states are counted down to −12 eV. A shell may have gaps between its marks, so its centre is a mean and needn't be a level. Weight in a distant band can pull a mark far out, and the centre too.", "Densities of states are of both spins, and are converged to about 5%, except beside narrow peaks and in dips. Those at the Fermi level are averaged over about 0.1 eV, so beside a steep edge they take in its tail.", "The rest of the states lies in shells that aren't named, such as most elements' outer s, or in no orbital, as between the atoms. Most metals' empty p shells aren't projected on, so their neighbours' counts and shares take in part of that weight.", "The remaining notes are on the crystal's structure and ground state.", "r²SCAN can give a metal moments that are too large, or that the real one lacks, and can choose the wrong order.", "r²SCAN's large moments on Mn made several metals' volumes over 5% too large in our tests."], "caution": "The crystal's structure or ground state is in some doubt; see the notes after the results.", "values": {"filled_shells": {"Mn 3d": {"electrons_per_atom": 5.6, "centre_eV": -3.07, "lower_mark_eV": -5.3, "upper_mark_eV": -1.0}, "C 2p": {"electrons_per_atom": 3.7, "centre_eV": -4.7, "lower_mark_eV": -6.6, "upper_mark_eV": -1.5}, "N 2p": {"electrons_per_atom": 4.4, "centre_eV": -6.17, "lower_mark_eV": -7.3, "upper_mark_eV": -2.3}}, "states_at_the_fermi_level_per_eV_per_atom": 0.72, "mean_states_per_eV_per_atom_in_ranges_from_the_fermi_level": {"−1.5 to 0 eV": 0.57, "−0.3 to 0 eV": 0.66, "0 to 0.3 eV": 0.68, "0 to 1.5 eV": 0.75}, "shares_at_the_fermi_level_percent": {"Mn 3d": 81, "C 2p": 3, "N 2p": 2, "the rest": 15}, "states_at_the_fermi_level_per_eV_per_atom_of_its_element": {"Mn 3d": 0.78, "C 2p": 0.16, "N 2p": 0.11}}, "structure": {"cell": {"a": 4.918, "c": 13.626}, "sites": [["Mn", "18f", 0.0015, 0.3315, 0.2501], ["C", "3a", 0, 0, 0], ["N", "3b", 0, 0, 0.5]], "relaxed_in": "r²SCAN", "starting_structure": "a calculated one from the Alexandria database"}, "ground_state": {"method": "r²SCAN", "program": "our DFT code", "energy_above_hull_meV_per_atom": 57, "magnetic_order": "antiferromagnetic"}, "notes_on_the_results": {"notes": ["Within 1.5 eV of the Fermi level the density of states, per eV and atom and averaged over about 0.1 eV, is highest (1.03) at +1.25 eV. Within 1.5 eV of the Fermi level it is lowest (0.43) at −0.85 eV.", "The remaining notes are on the crystal's structure and ground state.", "In its magnetic order, a distortion strains the crystal by up to 1.7% and shifts atoms by up to 0.06 Å, which is averaged out in the structure that is given."]}, "run_times": {"this_property": ["Our DFT code, r²SCAN single point with density of states (16 atoms, 280 k-points, 1,512-point k-mesh for the density of states, spin-polarised): 1.7 min on 16 vCPUs (AMD EPYC)."]}}